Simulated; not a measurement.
{"formula": "Na2Pb3CeSe6", "space_group": "C2/m", "property": "spin–orbit splittings at the band edges", "method": {"name": "r²SCAN with spin–orbit coupling", "program": "dft", "known_error": "In our tests on 11 semiconductors with no atom heavier than tellurium, r²SCAN's split-off energies were typically 5% under the measured ones (in Carrier and Wei, arXiv:cond-mat/0403409), while its gaps are usually too narrow, and its spin splittings have had only one test against measurement (Sakano et al., arXiv:1205.3005)."}, "notes": ["The bands, and so the gap, were made self-consistent with spin–orbit coupling, with no atom moved.", "The crystal has an inversion, which with time reversal keeps every level twofold, so no band's spins are split.", "Coordinates of k are in the reciprocal axes of the conventional cell.", "The remaining notes are on the crystal's structure and ground state.", "r²SCAN leaves the 4f electron of trivalent Ce at the Fermi level, which can make an insulator a metal. A partly filled 4f shell has several states in r²SCAN, and a calculation can end in one that is up to 0.1 eV per atom above the lowest."], "caution": "The crystal's structure or ground state is in some doubt; see the notes after the results.", "structure": {"cell": {"a": 7.359, "b": 12.691, "c": 7.447, "beta": 108.88}, "sites": [["Na", "4g", 0, 0.1667, 0], ["Pb", "2c", 0, 0, 0.5], ["Pb", "4h", 0, 0.3335, 0.5], ["Ce", "2b", 0, 0.5, 0], ["Se", "4i", 0.2636, 0, 0.2456], ["Se", "8j", 0.2372, 0.3417, 0.2334]], "relaxed_in": "r²SCAN+rVV10", "starting_structure": "a calculated one from the Alexandria database"}, "values": {"r²SCAN_gap_without_the_coupling_eV": 0.65, "r²SCAN_gap_with_the_coupling_eV": 0.57, "valence_top_at": "zone-boundary point k = (0, 0, 0.5)", "conduction_bottom_at": "near k = (0.24, 0.04, −0.33)", "valence_spin_splitting_meV": 0, "valence_spin_splitting_coefficient_α_eV_Å": 0, "conduction_spin_splitting_meV": 0, "conduction_spin_splitting_coefficient_α_eV_Å": 0}, "ground_state": {"method": "r²SCAN+rVV10", "program": "dft", "energy_above_hull_meV_per_atom": 4, "magnetic_order": "none"}, "notes_on_the_results": {"notes": ["Without the coupling, neither edge is a threefold level that lies clear of the other bands, so no split-off energy is given.", "The remaining notes are on the crystal's structure and ground state.", "Spin–orbit coupling narrows the gap in r²SCAN+rVV10 little, if at all. In our tests on such compounds of Pb, Bi or Po, that gap was typically 20 to 30% narrower than HSE06's, which may itself be too wide.", "Its Ce comes out tetravalent, with no moment, which is doubtful in a compound without N, O, F or Cl: in our tests Ce was trivalent in all 30 such compounds that had a gap and a measured structure, though most of their formulas ask for that. So the real crystal, if it exists, may have moments on Ce, and then a narrower gap or none, whatever the method's usual error."]}, "run_times": {"this_property": ["r²SCAN single point, 2 runs (12 atoms): 9 s (3×3×3 k-mesh) and 25 s (5×5×5 k-mesh) on 4 vCPUs (Intel Xeon).", "r²SCAN single point with band energies, 2 runs (12 atoms, 84 k-points): 12 s (bands at 39 k-points) and 35 s (bands at 136 k-points) on 16 vCPUs (Intel Xeon).", "r²SCAN+SOC single point with band energies (12 atoms, 60 k-points, with a search for the band edges over many further k-points): 29 s on 16 vCPUs (Intel Xeon).", "Together these used 23 vCPU-minutes."]}}